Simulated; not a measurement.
{"formula": "TlSbCl6", "space_group": "C2/c", "property": "spin–orbit splittings at the band edges", "method": {"name": "r²SCAN with spin–orbit coupling", "program": "dft", "known_error": "In our tests on 11 semiconductors with no atom heavier than tellurium, r²SCAN's split-off energies were typically 5% under the measured ones (in Carrier and Wei, arXiv:cond-mat/0403409), while its gaps are usually too narrow, and its spin splittings have had only one test against measurement (Sakano et al., arXiv:1205.3005)."}, "notes": ["The bands, and so the gap, were made self-consistent with spin–orbit coupling, with no atom moved.", "The crystal has an inversion, which with time reversal keeps every level twofold, so no band's spins are split.", "Coordinates of k are in the reciprocal axes of the conventional cell.", "The remaining notes are on the crystal's structure and ground state.", "Without spin–orbit coupling, the gap in r²SCAN+rVV10 of a halide of Tl or Pb is typically about 10% too narrow."], "caution": "The crystal's structure or ground state is in some doubt; see the notes after the results.", "structure": {"cell": {"a": 11.847, "b": 6.16, "c": 11.852, "beta": 101.05}, "sites": [["Tl", "4e", 0, 0.4179, 0.25], ["Sb", "4c", 0.25, 0.25, 0], ["Cl", "8f", 0.0757, 0.1033, 0.8896], ["Cl", "8f", 0.1458, 0.433, 0.5345], ["Cl", "8f", 0.2092, 0.0868, 0.1705]], "relaxed_in": "r²SCAN+rVV10", "starting_structure": "a calculated one from the Alexandria database"}, "values": {"r²SCAN_gap_without_the_coupling_eV": 2.57, "r²SCAN_gap_with_the_coupling_eV": 2.57, "valence_top_at": "near k = (0.42, 0.44, −0.17)", "conduction_bottom_at": "Γ", "valence_spin_splitting_meV": 0, "valence_spin_splitting_coefficient_α_eV_Å": 0, "conduction_spin_splitting_meV": 0, "conduction_spin_splitting_coefficient_α_eV_Å": 0}, "ground_state": {"method": "r²SCAN+rVV10", "program": "dft", "energy_above_hull_meV_per_atom": 0, "magnetic_order": "none"}, "notes_on_the_results": {"notes": ["Without the coupling, neither edge is a threefold level that lies clear of the other bands, so no split-off energy is given.", "The remaining notes are on the crystal's structure and ground state.", "The crystal's relaxation moved far from the starting structure."]}, "run_times": {"this_property": ["r²SCAN single point (16 atoms, 24 k-points): 12 s on 4 vCPUs (Intel Xeon).", "r²SCAN single point (16 atoms, 98 k-points): 8 s on 16 vCPUs (AMD EPYC).", "r²SCAN single point with band energies, 2 runs (16 atoms, 24 k-points): 7 s (bands at 75 k-points) and 8 s (bands at 79 k-points) on 16 vCPUs (AMD EPYC).", "r²SCAN+SOC single point with band energies (16 atoms, 24 k-points, with a search for the band edges over many further k-points): 20 s on 16 vCPUs (AMD EPYC).", "Together these used 12 vCPU-minutes."]}}